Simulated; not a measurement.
{"formula": "La3Ni4Cu2", "space_group": "C2/m", "property": "orbital make-up of the electronic states", "method": {"name": "r²SCAN, with Löwdin's projections of the states", "program": "our DFT code", "known_error": "In our tests on 61 crystals, our DFT code and VASP agreed within 0.05 eV on a centre and 1 point on a share nine times in ten, but another choice of orbitals often changes a share by 10 to 60% of itself, and typically moves a centre by 0.1 eV, or by 0.3 for an early metal's d and 0.7 for a metal's p."}, "notes": ["Our DFT code projects the states on free atoms' orbitals, made orthogonal by Löwdin's method, and our own script averages over energy, so counts and shares are approximate.", "A shell's centre is the mean energy of the middle 80% of its filled states, over all its element's atoms, and its marks are the means around their 10% and 90% points. Its count includes its share of the bonds, so a formally empty shell has one too.", "Energies are from the Fermi level, and states are counted down to −12 eV, or −17 for La 5d. A shell may have gaps between its marks, so its centre is a mean and needn't be a level. Weight in a distant band can pull a mark far out, and the centre too.", "Densities of states are of both spins, and are converged to about 5%, except beside narrow peaks and in dips. Those at the Fermi level are averaged over about 0.1 eV, so beside a steep edge they take in its tail.", "The rest of the states lies in shells that aren't named, such as most elements' outer s, or in no orbital, as between the atoms. Most metals' empty p shells aren't projected on, so their neighbours' counts and shares take in part of that weight.", "The d shell of La is wide enough to take in part of the neighbours' states, so its weight in the filled states and at the Fermi level can be too high.", "The f shell of La is empty in the free atom, so its count is mixed in from other states, and its weight in the filled states and at the Fermi level depends much on the projection."], "structure": {"cell": {"a": 10.715, "b": 4.133, "c": 8.174, "beta": 103.31}, "sites": [["La", "2a", 0, 0, 0], ["La", "4i", 0.3375, 0, 0.3302], ["Ni", "4i", 0.0582, 0, 0.3943], ["Ni", "4i", 0.277, 0, 0.9506], ["Cu", "4i", 0.384, 0, 0.722]], "relaxed_in": "r²SCAN", "starting_structure": "a calculated one from the Alexandria database"}, "values": {"filled_shells": {"La 5d": {"electrons_per_atom": 2.3, "centre_eV": -2.44, "lower_mark_eV": -4.4, "upper_mark_eV": -0.5}, "La 4f": {"electrons_per_atom": 0.2, "centre_eV": -1.81, "lower_mark_eV": -3.4, "upper_mark_eV": -0.5}, "Ni 3d": {"electrons_per_atom": 8.9, "centre_eV": -1.68, "lower_mark_eV": -2.9, "upper_mark_eV": -0.7}, "Cu 3d": {"electrons_per_atom": 9.7, "centre_eV": -3.3, "lower_mark_eV": -3.7, "upper_mark_eV": -2.1}}, "states_at_the_fermi_level_per_eV_per_atom": 0.64, "mean_states_per_eV_per_atom_in_ranges_from_the_fermi_level": {"−1.5 to 0 eV": 1.48, "−0.3 to 0 eV": 0.86, "0 to 0.3 eV": 0.71, "0 to 1.5 eV": 0.91}, "shares_at_the_fermi_level_percent": {"Ni 3d": 39, "La 5d": 36, "Cu 3d": 4, "La 4f": 3, "the rest": 18}, "states_at_the_fermi_level_per_eV_per_atom_of_its_element": {"La 5d": 0.7, "La 4f": 0.049, "Ni 3d": 0.57, "Cu 3d": 0.11}}, "ground_state": {"method": "r²SCAN", "program": "our DFT code", "energy_above_hull_meV_per_atom": 23, "magnetic_order": "none"}, "notes_on_the_results": {"notes": ["Within 1.5 eV of the Fermi level the density of states, per eV and atom and averaged over about 0.1 eV, is highest (2.88) at −1.40 eV. It stays above half of that from −2.53 to −0.88 eV, which reaches beyond those 1.5 eV. Within 1.5 eV of the Fermi level it is lowest (0.23) at −0.65 eV.", "The remaining notes are on the crystal's structure and ground state.", "Another structure of this formula, one built by analogy with a form of La₃Ni₄Zn₂, in space group C2/m too but with its atoms arranged differently, lies 14 meV per atom below the crystal."]}, "run_times": {"this_property": ["Our DFT code, r²SCAN single point with density of states (9 atoms, 405 k-points, 2,601-point k-mesh for the density of states): 55 s on 16 vCPUs (AMD EPYC)."]}}